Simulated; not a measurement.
{"formula": "La3CoO6", "space_group": "Cmc2_1", "property": "effective masses", "method": {"name": "r²SCAN+U without spin–orbit coupling or phonons, as the bare bands' conductivity masses, averaged over each edge's carriers at 300 K", "program": "The DFT code and BoltzTraP2 26.3.1"}, "notes": ["A carrier's mass is the harmonic mean over directions.", "The distance to the next band is the least at one k-point, among the states within 0.1 eV of the edge.", "A density-of-states mass is that of one band with both spins which would hold as many carriers.", "The moments are held in their order, which a real crystal may have lost at 300 K. Another order, even of nearly the same energy, can halve or double a heavy mass.", "These masses can depend strongly on the U, and with the same U two codes differed by a quarter in one of our tests. Real carriers in such a crystal may hop as small polarons, which are left out.", "Coordinates of k are in the reciprocal axes of the conventional cell.", "The remaining notes are on the crystal's structure and ground state.", "In our tests on oxides, the gap in r²SCAN with a U missed measured ones by 0.5 eV on average, and was about as often too wide as too narrow.", "r²SCAN+U can choose the wrong magnetic order, or give one to a crystal that really has none."], "caution": "Some of these results are doubtful; see the notes after them.", "values": {"electron_mass_mₑ": 23, "electron_masses_by_direction_mₑ": {"along b": 22, "along a": 22, "along c": 27}, "electron_density_of_states_mass_mₑ": 9.4, "effective_density_of_conduction_states_at_300_K_per_cm3": 7.2e+20, "conduction_bottom_at": "near k = (0, 0.23, 0)", "distance_to_the_next_conduction_band_of_its_spin_eV": 0.0, "distance_to_the_conduction_bottom_of_the_other_spin_eV": 2.23, "hole_mass_mₑ": 8.9, "hole_masses_by_direction_mₑ": {"along c": 5.3, "along b": 8.8, "along a": 27}, "hole_density_of_states_mass_mₑ": 7.1, "effective_density_of_valence_states_at_300_K_per_cm3": 4.7e+20, "valence_top_at": "near k = (0, 0.23, 0)", "distance_to_the_next_valence_band_of_its_spin_eV": 0.0, "distance_to_the_valence_top_of_the_other_spin_eV": 0.24}, "structure": {"cell": {"a": 9.418, "b": 11.808, "c": 5.691}, "sites": [["La", "4a", 0, 0.1055, 0], ["La", "8b", 0.1972, 0.3898, 0.0411], ["Co", "4a", 0, 0.3144, 0.5754], ["O", "4a", 0, 0.2847, 0.2601], ["O", "4a", 0, 0.4524, 0.7223], ["O", "8b", 0.1514, 0.2403, 0.7472], ["O", "8b", 0.1593, 0.012, 0.2746]], "relaxed_in": "r²SCAN+U (U = 2.3 eV on Co)", "starting_structure": "a calculated one from the Open Quantum Materials Database"}, "ground_state": {"method": "r²SCAN+U", "program": "dft", "energy_above_hull_meV_per_atom": 9, "magnetic_order": "ferromagnetic"}, "notes_on_the_results": {"on_the_method": {"known_error": "We have no test on magnets or on bands as narrow as its electrons' and holes', whose masses depend strongly on the functional and the U, and whose real carriers often hop as small polarons."}}, "run_times": {"this_property": ["r²SCAN+U single point with band energies, 5 runs (20 atoms, 128 k-points, spin-polarised): from 46 s (bands at 39 k-points) to 2.5 min (bands at 320 k-points) on 16 vCPUs (AMD EPYC), summing to 8.1 min.", "BoltzTraP2, band interpolation and Boltzmann transport (20 atoms, 11 bands, 240 irreducible k-points): 6 s on 4 vCPUs (Intel Xeon).", "Together these used 2.2 vCPU-hours."]}}